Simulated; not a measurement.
{"series": "on hydroxylated monoclinic HfO₂(-111), with 2.3 terminal OH and 2.3 bridging OH per nm²: AlL₃ binds at O–H and loses L as HL", "what_changes": "the ligand L", "about": "These values are gathered from the members' own records, and the series may have further members that aren't given here. A pair of members is compared in the methods that have both. The methods disagree on it if two put it in opposite orders, each by more than any stated margin, and it's otherwise too close to tell if one is within that margin. Signs are counted likewise. A percentage is null where the mean size is within the margin. Agreement between methods doesn't show that they're right.", "quantities": [{"quantity": "the largest rise on the whole way from the reactants to the products, any desorption included, in eV", "methods_and_checks": ["Plane-wave PAW DFT on slabs in VASP 6.6.1, with no zero-point terms. A learned potential proposed the structures, r²SCAN+rVV10 converged them, and any other method is a single point on those. This sort of step missed our check against measurements. Against 4 measured apparent activation energies, of silanes with silica's OH and of water with Al–CH₃, with zero-point terms added, r²SCAN+rVV10 was off by 0.27 eV on average (31% of their mean size), and too low in 2. On the same structures the error was 0.26 eV (30%) in HSE06-D3(BJ), 0.28 eV (33%) in rev-vdW-DF2, 0.48 eV (56%) in RPBE. Of 5 differences over 0.3 eV between those cases, r²SCAN+rVV10 had the right sign in 3, and was off by 0.45 eV (55%) on average. One reference was measured in supercritical CO₂, and one is our slope through two measured rates. No barrier of a metal precursor, or on a nitride, was checked. As a rough test of energies, one molecule's ligand exchanges in r²SCAN+rVV10 released this share of a whole cycle's measured heat, which includes the film's condensation: 72% for Al₂O₃. These checks, and any counts of repeated searches, are from calculations in our DFT code, another code. On our DFT code's structures for 81 cases, VASP's barriers and energies differed from that code's by a mean 0.016 eV in r²SCAN+rVV10 (1.4% of their mean size), by 0.009 eV or less in HSE06-D3(BJ) and RPBE (under 1%), and by 0.031 eV in rev-vdW-DF2 (3%). In the 38 quickest of 64 cases that were repeated whole, r²SCAN+rVV10's values differed by a median 0.013 eV (1%). But three of those searches ended with another path or site, and had values up to fourfold, or 1.5 eV, apart. RPBE has no dispersion term, so can put a state that dispersion binds, as it does a large adsorbed molecule, far too high. The methods' agreement is therefore also counted without it."], "members": [{"member": "Br (monomer)", "note": "Its own record lists a doubt.", "r²SCAN+rVV10": 1.25, "HSE06-D3(BJ)": 1.33, "rev-vdW-DF2": 1.13, "RPBE": 0.7}, {"member": "Cl (monomer)", "note": "Its own record lists a doubt.", "r²SCAN+rVV10": 1.4, "HSE06-D3(BJ)": 1.4, "rev-vdW-DF2": 1.25, "RPBE": 0.84}], "agreement": {"margin": 0.03, "all methods but RPBE": {"on_each_member's_sign": {"agree": 2, "disagree": 0}, "on_each_pair's_order": {"agree": 1, "disagree": 0}}, "all methods": {"on_each_member's_sign": {"agree": 2, "disagree": 0}, "on_each_pair's_order": {"agree": 1, "disagree": 0}}, "HSE06-D3(BJ) against r²SCAN+rVV10": {"on_each_member's_sign": {"agree": 2, "disagree": 0}, "on_each_pair's_order": {"agree": 1, "disagree": 0}, "mean_difference": 0.04, "mean_absolute_difference_as_percent_of_the_mean_size": 3.0, "mean_absolute_difference_in_changes_between_members_as_percent_of_their_mean_size": 53.3}, "rev-vdW-DF2 against r²SCAN+rVV10": {"on_each_member's_sign": {"agree": 2, "disagree": 0}, "on_each_pair's_order": {"agree": 1, "disagree": 0}, "mean_difference": -0.135, "mean_absolute_difference_as_percent_of_the_mean_size": 10.2, "mean_absolute_difference_in_changes_between_members_as_percent_of_their_mean_size": 20.0}, "RPBE against r²SCAN+rVV10": {"on_each_member's_sign": {"agree": 2, "disagree": 0}, "on_each_pair's_order": {"agree": 1, "disagree": 0}, "mean_difference": -0.555, "mean_absolute_difference_as_percent_of_the_mean_size": 41.9, "mean_absolute_difference_in_changes_between_members_as_percent_of_their_mean_size": 6.7}}}, {"quantity": "the adsorption energy, in eV", "methods_and_checks": ["Plane-wave PAW DFT on slabs in VASP 6.6.1, with no zero-point terms. A learned potential proposed the structures, r²SCAN+rVV10 converged them, and any other method is a single point on those. This sort of step missed our check against measurements. Against 4 measured apparent activation energies, of silanes with silica's OH and of water with Al–CH₃, with zero-point terms added, r²SCAN+rVV10 was off by 0.27 eV on average (31% of their mean size), and too low in 2. On the same structures the error was 0.26 eV (30%) in HSE06-D3(BJ), 0.28 eV (33%) in rev-vdW-DF2, 0.48 eV (56%) in RPBE. Of 5 differences over 0.3 eV between those cases, r²SCAN+rVV10 had the right sign in 3, and was off by 0.45 eV (55%) on average. One reference was measured in supercritical CO₂, and one is our slope through two measured rates. No barrier of a metal precursor, or on a nitride, was checked. As a rough test of energies, one molecule's ligand exchanges in r²SCAN+rVV10 released this share of a whole cycle's measured heat, which includes the film's condensation: 72% for Al₂O₃. These checks, and any counts of repeated searches, are from calculations in our DFT code, another code. On our DFT code's structures for 81 cases, VASP's barriers and energies differed from that code's by a mean 0.016 eV in r²SCAN+rVV10 (1.4% of their mean size), by 0.009 eV or less in HSE06-D3(BJ) and RPBE (under 1%), and by 0.031 eV in rev-vdW-DF2 (3%). In the 38 quickest of 64 cases that were repeated whole, r²SCAN+rVV10's values differed by a median 0.013 eV (1%). But three of those searches ended with another path or site, and had values up to fourfold, or 1.5 eV, apart. RPBE has no dispersion term, so can put a state that dispersion binds, as it does a large adsorbed molecule, far too high. The methods' agreement is therefore also counted without it."], "members": [{"member": "Br (monomer)", "note": "Its own record lists a doubt. Its adsorbed state lies past the path's highest saddle, and isn't the one in which the gas first binds.", "r²SCAN+rVV10": -3.32, "HSE06-D3(BJ)": -3.6, "rev-vdW-DF2": -2.91, "RPBE": -1.45}, {"member": "Cl (monomer)", "note": "Its own record lists a doubt.", "r²SCAN+rVV10": -3.48, "HSE06-D3(BJ)": -3.63, "rev-vdW-DF2": -3.04, "RPBE": -1.67}], "agreement": {"margin": 0.03, "all methods but RPBE": {"on_each_member's_sign": {"agree": 2, "disagree": 0}, "on_each_pair's_order": {"agree": 0, "disagree": 0, "too_close_to_tell": 1}}, "all methods": {"on_each_member's_sign": {"agree": 2, "disagree": 0}, "on_each_pair's_order": {"agree": 0, "disagree": 0, "too_close_to_tell": 1}}, "HSE06-D3(BJ) against r²SCAN+rVV10": {"on_each_member's_sign": {"agree": 2, "disagree": 0}, "on_each_pair's_order": {"agree": 0, "disagree": 0, "too_close_to_tell": 1}, "mean_difference": -0.215, "mean_absolute_difference_as_percent_of_the_mean_size": 6.3, "mean_absolute_difference_in_changes_between_members_as_percent_of_their_mean_size": 81.3}, "rev-vdW-DF2 against r²SCAN+rVV10": {"on_each_member's_sign": {"agree": 2, "disagree": 0}, "on_each_pair's_order": {"agree": 1, "disagree": 0}, "mean_difference": 0.425, "mean_absolute_difference_as_percent_of_the_mean_size": 12.5, "mean_absolute_difference_in_changes_between_members_as_percent_of_their_mean_size": 18.8}, "RPBE against r²SCAN+rVV10": {"on_each_member's_sign": {"agree": 2, "disagree": 0}, "on_each_pair's_order": {"agree": 1, "disagree": 0}, "mean_difference": 1.84, "mean_absolute_difference_as_percent_of_the_mean_size": 54.1, "mean_absolute_difference_in_changes_between_members_as_percent_of_their_mean_size": 37.5}}}, {"quantity": "the reaction energy, in eV", "methods_and_checks": ["Plane-wave PAW DFT on slabs in VASP 6.6.1, with no zero-point terms. A learned potential proposed the structures, r²SCAN+rVV10 converged them, and any other method is a single point on those. This sort of step missed our check against measurements. Against 4 measured apparent activation energies, of silanes with silica's OH and of water with Al–CH₃, with zero-point terms added, r²SCAN+rVV10 was off by 0.27 eV on average (31% of their mean size), and too low in 2. On the same structures the error was 0.26 eV (30%) in HSE06-D3(BJ), 0.28 eV (33%) in rev-vdW-DF2, 0.48 eV (56%) in RPBE. Of 5 differences over 0.3 eV between those cases, r²SCAN+rVV10 had the right sign in 3, and was off by 0.45 eV (55%) on average. One reference was measured in supercritical CO₂, and one is our slope through two measured rates. No barrier of a metal precursor, or on a nitride, was checked. As a rough test of energies, one molecule's ligand exchanges in r²SCAN+rVV10 released this share of a whole cycle's measured heat, which includes the film's condensation: 72% for Al₂O₃. These checks, and any counts of repeated searches, are from calculations in our DFT code, another code. On our DFT code's structures for 81 cases, VASP's barriers and energies differed from that code's by a mean 0.016 eV in r²SCAN+rVV10 (1.4% of their mean size), by 0.009 eV or less in HSE06-D3(BJ) and RPBE (under 1%), and by 0.031 eV in rev-vdW-DF2 (3%). In the 38 quickest of 64 cases that were repeated whole, r²SCAN+rVV10's values differed by a median 0.013 eV (1%). But three of those searches ended with another path or site, and had values up to fourfold, or 1.5 eV, apart. RPBE has no dispersion term, so can put a state that dispersion binds, as it does a large adsorbed molecule, far too high. The methods' agreement is therefore also counted without it."], "members": [{"member": "Br (monomer)", "note": "Its own record lists a doubt.", "r²SCAN+rVV10": -2.19, "HSE06-D3(BJ)": -2.33, "rev-vdW-DF2": -1.95, "RPBE": -1.21}, {"member": "Cl (monomer)", "note": "Its own record lists a doubt.", "r²SCAN+rVV10": -2.2, "HSE06-D3(BJ)": -2.31, "rev-vdW-DF2": -1.96, "RPBE": -1.29}], "agreement": {"margin": 0.03, "all methods but RPBE": {"on_each_member's_sign": {"agree": 2, "disagree": 0}, "on_each_pair's_order": {"agree": 0, "disagree": 0, "too_close_to_tell": 1}}, "all methods": {"on_each_member's_sign": {"agree": 2, "disagree": 0}, "on_each_pair's_order": {"agree": 0, "disagree": 0, "too_close_to_tell": 1}}, "HSE06-D3(BJ) against r²SCAN+rVV10": {"on_each_member's_sign": {"agree": 2, "disagree": 0}, "on_each_pair's_order": {"agree": 0, "disagree": 0, "too_close_to_tell": 1}, "mean_difference": -0.125, "mean_absolute_difference_as_percent_of_the_mean_size": 5.7, "mean_absolute_difference_in_changes_between_members_as_percent_of_their_mean_size": null}, "rev-vdW-DF2 against r²SCAN+rVV10": {"on_each_member's_sign": {"agree": 2, "disagree": 0}, "on_each_pair's_order": {"agree": 0, "disagree": 0, "too_close_to_tell": 1}, "mean_difference": 0.24, "mean_absolute_difference_as_percent_of_the_mean_size": 10.9, "mean_absolute_difference_in_changes_between_members_as_percent_of_their_mean_size": null}, "RPBE against r²SCAN+rVV10": {"on_each_member's_sign": {"agree": 2, "disagree": 0}, "on_each_pair's_order": {"agree": 0, "disagree": 0, "too_close_to_tell": 1}, "mean_difference": 0.945, "mean_absolute_difference_as_percent_of_the_mean_size": 43.1, "mean_absolute_difference_in_changes_between_members_as_percent_of_their_mean_size": null}}}]}